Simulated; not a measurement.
{"material": "amorphous La₀.₆Ga₀.₄O₁.₅ on 4H-SiC", "family": "amorphous insulators on GaN and silicon carbide", "design": {"channel": "4H-SiC", "host": "La", "guest": "Ga", "share": 0.4, "nitrogen": 0}, "what": "one cell of amorphous La₀.₆Ga₀.₄O₁.₅", "formula": "Ga16La24O60", "method": "Quenched from the melt with the learned potential PET-MAD, which also gave the vibrations, and relaxed with its cell in r²SCAN (our DFT code). The gap with vibrations is from one snapshot, so its difference from the gap at rest is noisy. A gap is at Γ. It passes over one filled level for every 20 anions, and up to as many empty ones that are spread over fewer than ten atoms. The optical permittivity is from r²SCAN in VASP.", "check_against_measurements": {"summary": "Barriers for holes were compared with 18 photoemission values from three groups, mostly of simple oxides on GaN. A change of insulator within one group's values was 0.63 eV off, against 1.03 eV for predicting no change, but among the metal oxides alone it was hardly better than predicting no change. Barriers for electrons failed the same check (1.6 eV off, no better than no change), and oxynitrides, the interface's own dipole and the other properties are unchecked.", "properties": {"barrier for holes": {"bar": "missed, with an error in a change of 0.63 eV, where 0.5 was allowed and predicting no change gives 1.03", "least_change_taken_as_resolved": "0.65 eV"}}, "failed": {"barrier for electrons": "an error in a change of 1.63 eV, against a bar of 0.50 and 1.60 for predicting no change"}}, "known_limit": "Against 12 measured cases on GaN and SiC, ten of this method's conduction edges were within about 0.8 eV, as often high as low. MgO's was about 3 eV too low, and that of an oxide of Al and Ti 1.5 eV too high. So a change in the barrier for electrons between insulators was no better than predicting none.", "caveats": ["By our own rule, a cell is partly crystallised if its cations' strongest Bragg peak is over half a perfect crystal's. Glassy ones have 0.15 to 0.4 of it, and some lie between.", "The hybrid's gaps of these glasses can miss those of real films by about 2 eV either way. Silica's is 9.9 eV against a measured 8.9 (Afanas'ev and Stesmans, 2000), and MgO's barriers on GaN are 2.3 eV for holes and 0.1 for electrons, against a measured 1.2 and 2.8 (Supardan and colleagues, 2019)."], "quench_ps": 13.8, "partly_crystallised": false, "density_g_cm3": 5.711, "optical_permittivity_zz": 3.842, "gap_ev": {"r2scan": 3.766, "hse06": 4.757, "dielectric_dependent_pbe0": 5.582, "dielectric_dependent_pbe0_with_vibrations": 5.296}, "cations": {"Ga": {"anions_around": 4.062, "median_bond_angstrom": 1.855}, "La": {"anions_around": 6.75, "median_bond_angstrom": 2.487}}, "largest_force_left_ev_angstrom": 0.025, "structure_from_learned_potential": {"lattice_angstrom": [[11.603, 0.0, 0.0], [0.0, 11.603, 0.0], [0.0, 0.0, 11.603]], "sites_fractional": [["O", 0.8934, 0.6394, 0.0895], ["La", 0.9362, 0.8222, 0.4633], ["O", 0.7851, 0.1028, 0.3497], ["O", 0.687, 0.0551, 0.5981], ["La", 0.4809, 0.0446, 0.6472], ["La", 0.8144, 0.1719, 0.704], ["O", 0.538, 0.0437, 0.4196], ["La", 0.1994, 0.2172, 0.3003], ["O", 0.0623, 0.6786, 0.5454], ["O", 0.9268, 0.0021, 0.7405], ["Ga", 0.3615, 0.5146, 0.6712], ["O", 0.2788, 0.3799, 0.6622], ["La", 0.0504, 0.3876, 0.0713], ["O", 0.8106, 0.3486, 0.4829], ["O", 0.1573, 0.7194, 0.9374], ["Ga", 0.5374, 0.6088, 0.8415], ["Ga", 0.4488, 0.9966, 0.2875], ["La", 0.2937, 0.8628, 0.8628], ["O", 0.2655, 0.6324, 0.7025], ["Ga", 0.5464, 0.3359, 0.8288], ["O", 0.7201, 0.8012, 0.1093], ["O", 0.3213, 0.636, 0.3941], ["La", 0.4651, 0.5052, 0.32], ["Ga", 0.1107, 0.0825, 0.074], ["O", 0.7353, 0.1605, 0.1183], ["O", 0.6623, 0.4757, 0.2001], ["O", 0.9743, 0.8864, 0.2671], ["O", 0.7287, 0.8618, 0.4031], ["O", 0.8591, 0.6718, 0.8581], ["La", 0.8176, 0.9816, 0.1865], ["La", 0.5922, 0.7329, 0.519], ["O", 0.1806, 0.2321, 0.0806], ["Ga", 0.3037, 0.3018, 0.5289], ["O", 0.4901, 0.1902, 0.8138], ["O", 0.5152, 0.7041, 0.276], ["O", 0.9179, 0.6386, 0.36], ["O", 0.1939, 0.0063, 0.9667], ["O", 0.9051, 0.2858, 0.8613], ["O", 0.8063, 0.742, 0.6056], ["La", 0.0661, 0.7431, 0.1169], ["La", 0.8754, 0.5471, 0.5372], ["Ga", 0.8219, 0.7515, 0.9944], ["Ga", 0.9654, 0.2986, 0.4661], ["O", 0.9788, 0.2066, 0.5949], ["O", 0.3081, 0.0358, 0.7394], ["O", 0.5882, 0.3276, 0.9827], ["La", 0.0766, 0.3645, 0.7245], ["O", 0.3241, 0.7422, 0.118], ["La", 0.7501, 0.6487, 0.2491], ["La", 0.287, 0.5693, 0.9959], ["O", 0.9203, 0.8814, 0.9968], ["O", 0.9977, 0.2964, 0.3093], ["O", 0.4708, 0.5317, 0.5588], ["O", 0.0463, 0.4295, 0.5135], ["O", 0.1154, 0.9307, 0.4735], ["O", 0.9572, 0.1137, 0.0755], ["O", 0.7283, 0.8559, 0.8567], ["La", 0.809, 0.4662, 0.8854], ["Ga", 0.7571, 0.7404, 0.7538], ["O", 0.5847, 0.3195, 0.3593], ["O", 0.4281, 0.6998, 0.904], ["O", 0.4557, 0.2416, 0.5437], ["Ga", 0.342, 0.7463, 0.2759], ["O", 0.1607, 0.0343, 0.2195], ["O", 0.6776, 0.5659, 0.4432], ["La", 0.0662, 0.6731, 0.7642], ["O", 0.1639, 0.759, 0.2994], ["Ga", 0.4934, 0.1989, 0.3925], ["La", 0.1165, 0.0497, 0.6522], ["O", 0.2966, 0.3842, 0.3888], ["La", 0.7732, 0.2969, 0.2632], ["O", 0.3947, 0.1502, 0.2794], ["O", 0.9263, 0.5026, 0.7253], ["O", 0.4283, 0.4851, 0.119], ["La", 0.1332, 0.5549, 0.3736], ["O", 0.3422, 0.8949, 0.3405], ["O", 0.4544, 0.4709, 0.8071], ["Ga", 0.1343, 0.9157, 0.3166], ["O", 0.5486, 0.9781, 0.1693], ["La", 0.6187, 0.3972, 0.5506], ["O", 0.4485, 0.8487, 0.6018], ["O", 0.1385, 0.1952, 0.7925], ["O", 0.1409, 0.5421, 0.1606], ["O", 0.1271, 0.4641, 0.9043], ["O", 0.7664, 0.0935, 0.9028], ["La", 0.5187, 0.8003, 0.068], ["Ga", 0.5759, 0.4604, 0.0689], ["La", 0.2585, 0.7832, 0.546], ["Ga", 0.8498, 0.2058, 0.9981], ["O", 0.68, 0.3563, 0.7443], ["Ga", 0.8541, 0.9587, 0.8717], ["O", 0.2132, 0.1769, 0.5004], ["O", 0.6302, 0.6475, 0.7216], ["O", 0.6329, 0.5721, 0.9653], ["O", 0.8531, 0.3572, 0.0702], ["La", 0.5784, 0.1057, 0.0019], ["Ga", 0.6981, 0.0142, 0.445], ["O", 0.1555, 0.8472, 0.7104], ["La", 0.2898, 0.1701, 0.8919], ["O", 0.4631, 0.9578, 0.9406]]}, "structure_after_r2scan": {"lattice_angstrom": [[11.936, 0.032, 0.378], [0.032, 11.741, 0.246], [0.378, 0.246, 11.24]], "sites_fractional": [["O", 0.8947, 0.6165, 0.0822], ["La", 0.9355, 0.8252, 0.4721], ["O", 0.7922, 0.1044, 0.3452], ["O", 0.6814, 0.065, 0.6009], ["La", 0.4896, 0.0295, 0.6811], ["La", 0.8165, 0.169, 0.6933], ["O", 0.548, 0.0394, 0.4127], ["La", 0.2216, 0.2358, 0.2909], ["O", 0.0538, 0.6791, 0.556], ["O", 0.9184, 0.9883, 0.7185], ["Ga", 0.3544, 0.498, 0.6728], ["O", 0.2783, 0.3593, 0.6813], ["La", 0.043, 0.408, 0.0867], ["O", 0.8174, 0.3428, 0.4774], ["O", 0.1611, 0.7255, 0.9575], ["Ga", 0.5235, 0.6064, 0.8342], ["Ga", 0.4634, 0.9948, 0.2851], ["La", 0.2859, 0.8761, 0.8776], ["O", 0.2563, 0.6147, 0.6842], ["Ga", 0.5435, 0.3429, 0.8339], ["O", 0.7243, 0.7863, 0.1122], ["O", 0.3145, 0.6506, 0.3874], ["La", 0.4594, 0.5146, 0.3316], ["Ga", 0.1068, 0.102, 0.0799], ["O", 0.7328, 0.1587, 0.1134], ["O", 0.6589, 0.4734, 0.1955], ["O", 0.9723, 0.8981, 0.2634], ["O", 0.7365, 0.8731, 0.3997], ["O", 0.8473, 0.6631, 0.8518], ["La", 0.8098, 0.9754, 0.1848], ["La", 0.5963, 0.7365, 0.5103], ["O", 0.1718, 0.2506, 0.0714], ["Ga", 0.3057, 0.2902, 0.5375], ["O", 0.4837, 0.202, 0.8272], ["O", 0.5575, 0.686, 0.3197], ["O", 0.9312, 0.648, 0.3537], ["O", 0.2044, 0.0233, 0.9823], ["O", 0.889, 0.2786, 0.8491], ["O", 0.799, 0.7406, 0.5995], ["La", 0.0414, 0.7388, 0.1299], ["La", 0.8743, 0.5472, 0.5452], ["Ga", 0.8244, 0.7351, 0.9935], ["Ga", 0.9714, 0.304, 0.4568], ["O", 0.9826, 0.204, 0.5857], ["O", 0.3025, 0.0457, 0.7375], ["O", 0.5947, 0.3356, 0.9858], ["La", 0.0659, 0.361, 0.7262], ["O", 0.3698, 0.74, 0.1169], ["La", 0.7479, 0.633, 0.2577], ["La", 0.2893, 0.5785, 0.0074], ["O", 0.9158, 0.8656, 0.9828], ["O", 0.0194, 0.3135, 0.2979], ["O", 0.4663, 0.5137, 0.5544], ["O", 0.0427, 0.4293, 0.5163], ["O", 0.1119, 0.9288, 0.4748], ["O", 0.9552, 0.1054, 0.0727], ["O", 0.7178, 0.8474, 0.856], ["La", 0.7961, 0.4576, 0.8939], ["Ga", 0.746, 0.7324, 0.7532], ["O", 0.5887, 0.31, 0.3599], ["O", 0.4179, 0.7054, 0.8877], ["O", 0.4492, 0.2262, 0.5494], ["Ga", 0.3242, 0.7662, 0.2676], ["O", 0.1547, 0.0627, 0.231], ["O", 0.6959, 0.556, 0.4609], ["La", 0.0745, 0.6628, 0.7769], ["O", 0.1683, 0.7877, 0.2754], ["Ga", 0.4961, 0.1909, 0.3955], ["La", 0.1152, 0.0492, 0.6491], ["O", 0.2983, 0.3903, 0.4019], ["La", 0.7709, 0.2899, 0.2607], ["O", 0.41, 0.1483, 0.2729], ["O", 0.9229, 0.4953, 0.7339], ["O", 0.4185, 0.4755, 0.1287], ["La", 0.1348, 0.5648, 0.3874], ["O", 0.3611, 0.8927, 0.3461], ["O", 0.444, 0.4695, 0.8142], ["Ga", 0.1184, 0.9334, 0.3118], ["O", 0.5538, 0.9694, 0.1523], ["La", 0.622, 0.3881, 0.5472], ["O", 0.4488, 0.8472, 0.6097], ["O", 0.1161, 0.1873, 0.7943], ["O", 0.1425, 0.5572, 0.171], ["O", 0.1219, 0.4795, 0.901], ["O", 0.7686, 0.0795, 0.9024], ["La", 0.5429, 0.8061, 0.0274], ["Ga", 0.5651, 0.4625, 0.0747], ["La", 0.2723, 0.7919, 0.5517], ["Ga", 0.8537, 0.1971, 0.9936], ["O", 0.6772, 0.3589, 0.7432], ["Ga", 0.8447, 0.9452, 0.86], ["O", 0.2123, 0.1788, 0.4952], ["O", 0.6256, 0.6445, 0.7154], ["O", 0.6135, 0.5796, 0.9631], ["O", 0.861, 0.3491, 0.0671], ["La", 0.5792, 0.1137, 0.0001], ["Ga", 0.6998, 0.0186, 0.4476], ["O", 0.1672, 0.8432, 0.7211], ["La", 0.2772, 0.1922, 0.8737], ["O", 0.4848, 0.9629, 0.9026]]}, "run_times": ["r²SCAN and HSE06 on the channel's crystal in our DFT code (8 atoms): 8 s on 16 vCPUs (Intel Xeon).", "melt, quench and vibrations of the glass with PET-MAD, 6 runs (100 atoms): 925 to 2,149 s each on 4 vCPUs (AMD EPYC, Intel Xeon).", "r²SCAN relaxation of the glass in our DFT code, 6 runs (100 atoms): 144 to 600 s each on 16 vCPUs (AMD EPYC).", "levels of the glass in our DFT code, once with HSE06 and twice with dielectric-dependent PBE0, 6 runs (100 atoms): 343 to 1,923 s each on 16 vCPUs (AMD EPYC, Intel Xeon).", "melt and quench of the insulator on the channel with PET-MAD, 10 runs (275 atoms): 836 to 1,544 s each on 16 vCPUs (AMD EPYC, Intel Xeon).", "r²SCAN relaxation of the stack in our DFT code, 10 runs (371 atoms): 251 to 523 s each on 16 vCPUs (AMD EPYC, Intel Xeon)."]}